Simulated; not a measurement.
{"formula": "BaZrS3", "space_group": "Pnma", "property": "point defect", "of": {"defect": "interstitial Ba"}, "method": {"name": "r²SCAN+rVV10 supercell at one k-point, searched from several starting structures in PBEsol, corrected for its size, and set against HSE06's band edges", "program": "VASP 6.6.1, with our DFT code for the band edges and the permittivity, and pydefect 0.10.1 for the correction", "known_error": "This sort of defect wasn't checked systematically, but donors' levels deeper than 0.1 eV were 0.4 eV from measured ones on average, and anion vacancies' 0.6 eV; formation energies were 0.5 eV off for Schottky and Frenkel pairs, nearly all in halides, and a like calculation of neutral oxygen vacancies was 0.8 eV off."}, "notes": ["Charges from +2 to 0 were calculated, in a supercell of 60 atoms whose images lie 10.0 Å apart. There, at one mean-value k-point, away from Γ, VASP relaxed seven defect structures with PBEsol, and then, with r²SCAN+rVV10, the best at each charge that the defect held. A relaxation stops, often at its first step in the second functional, once it is predicted to gain under 4 meV more in the first or 8 meV in the second, and that gain is counted. One that runs out of steps may have up to 50 meV left. The size correction (after Kumagai and Oba) uses a static permittivity of 59 to 66 by axis.", "Only its likeliest places were calculated, so a lower one may have been missed. Only the nearest neighbours are listed, so longer bonds may be left out.", "The remaining notes are on the crystal's structure and ground state.", "The gap in r²SCAN+rVV10 is typically 20 to 30% too narrow, by our tests."], "caution": "Some of these results are doubtful; see the notes after them.", "structure": {"cell": {"a": 7.098, "b": 9.993, "c": 7.011}, "sites": [["Ba", "4c", 0.0467, 0.25, 0.4902], ["Zr", "4a", 0, 0, 0], ["S", "4c", 0.4951, 0.25, 0.5633], ["S", "8d", 0.2105, 0.533, 0.7105]], "relaxed_in": "r²SCAN+rVV10", "starting_structure": "a calculated one from the Materials Project"}, "values": {"stable_charges": null, "transition_levels": null, "formation_energy_with_fermi_level_at_valence_band_top_eV": null, "formation_energy_with_fermi_level_in_mid_gap_eV": null}, "ground_state": {"method": "r²SCAN+rVV10", "program": "our DFT code", "energy_above_hull_meV_per_atom": 0, "magnetic_order": "none"}, "notes_on_the_results": {"notes": ["The band edges are HSE06's, by our DFT code, 1.8 eV apart. Aligned by the mean electrostatic potential, HSE06's valence-band top lies 0.35 eV below r²SCAN+rVV10's, and its conduction-band bottom 0.13 eV above r²SCAN+rVV10's, whose gap is 1.33 eV with the supercell's settings. Unless it is said below, a deep level stays put while those edges move, so its depth changes by that edge's shift.", "The defect's levels aren't settled, since at a charge of +2 and 0 the whole cell rearranged. Started from the same rearrangement, the perfect supercell gains nothing that matters in PBEsol, so the rearrangement is the defect's own, and reaches too far for this cell.", "The study goes on without counting those runs of the defect, so none of the numbers below is settled. As the Fermi level rises through the gap, the defect's charge goes from +2 to +1, then 0. (+2/+1) is shallow: no deeper state of its electron was found, and a hydrogen-like model with a calculated band mass of 0.36 free-electron masses binds it by under 0.01 eV. (+1/0) isn't settled: at a charge of 0, a state that holds its electron may be missing. It isn't known whether the defect can turn negative.", "At a charge of +2, it has 8 S at 2.93 to 3.38 Å and 1 Ba at 3.03 Å, and one Ba atom has moved 1.3 Å away from it.", "Formation energy, not settled: 0.99 eV with the Fermi level in mid-gap (−0.82 eV at the valence-band top and 2.79 eV or less at the conduction-band bottom), under the conditions of growth that favour the defect most, with a chemical potential, counted from the element at 0 K, of −2.90 eV for Ba, in equilibrium with solid Ba₃Zr₂S₆ (structure by analogy). Under the conditions that favour it least, it costs 2.15 eV more. Where the energy is below zero, the defect would form until it had moved the Fermi level.", "At a charge of +2 and 0 at least one starting structure didn't settle, or rearranged the whole cell, and is left out.", "These further numbers aren't settled. Another state at a charge of +2 isn't counted, since the whole cell rearranged. If it is counted, then by r²SCAN+rVV10's own states, at +2 and 0, the charge is +2 throughout the gap. The formation energy in mid-gap is then 0.69 eV, under the conditions of growth that favour the defect most."]}, "run_times": {"this_property": ["Our DFT code, r²SCAN single point, 2 runs (20 atoms): 14 s (24 k-points) and 29 s (90 k-points) on 4 vCPUs (Intel Xeon 6975P-C).", "Our DFT code, r²SCAN single point with band energies, 4 runs (20 atoms): from 12 s (32 k-points, bands at 4 k-points) to 36 s (24 k-points, bands at 57 k-points) on 4 vCPUs, summing to 1.8 min.", "Our DFT code, HSE06 single point with band energies (20 atoms, 32 k-points, bands at 4 k-points): 2.2 min on 32 vCPUs (AMD EPYC).", "Our DFT code, r²SCAN DFPT Γ-point phonons, permittivity and Born charges with their ground state (20 atoms, 72 k-points, further k-points of its own for the field's response): 2.7 min on 16 vCPUs (AMD EPYC).", "pydefect, finite-size charge corrections, 8 runs: 3 to 4 s each on 4 vCPUs (AMD EPYC), summing to 28 s.", "Its runs, timed or not, include those on the perfect crystal, and any on an element, but not those behind its hull of competing phases."]}}